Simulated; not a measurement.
{"formula": "SrTiO3", "space_group": "I4/mcm", "property": "point defect", "of": {"defect": "La on Sr's site"}, "method": {"name": "HSE06 supercell at one k-point, with the atoms held where r²SCAN left them after a search in PBEsol, and corrected for its size", "program": "VASP 6.6.1, with our DFT code for the band gap and the permittivities, and pydefect 0.10.1 for the correction", "known_error": "Twenty donors' levels were 0.13 eV from measured ones on average, but the eight deeper than 0.1 eV were 0.3 off and the worst 1.2."}, "notes": ["Charges from +1 to −1 were calculated, in a supercell of 60 atoms whose images lie 9.6 Å apart. There, at one mean-value k-point, away from Γ, VASP relaxed eight defect structures with PBEsol, and then, with r²SCAN, the best at each charge that the defect held. A relaxation stops, often at its first step in the second functional, once it is predicted to gain under 4 meV more in the first or 8 meV in the second, and that gain is counted. One that runs out of steps may have up to 50 meV left. The size correction (after Kumagai and Oba) uses a static permittivity taken as over 200. In our DFT code's perturbation theory with r²SCAN a polar vibration is imaginary, at 88i cm⁻¹, so the crystal has no static permittivity of its own, and that vibration is taken as real and very soft.", "Only the nearest neighbours are listed, so longer bonds may be left out.", "A shallow level's depth isn't the hybrid's own, since the model takes its mass and permittivity from the study in r²SCAN. In such a compound of Ti, HSE06's gap may be too wide as well as too narrow, and the levels' depths err with it.", "The remaining notes are on the crystal's structure and ground state.", "The gap in r²SCAN is typically 20 to 30% too narrow, by our tests."], "caution": "Some of these results are doubtful; see the notes after them.", "values": {"host_band_gap_eV": 3.39, "stable_charges": [1, 0], "further_charges_may_be_stable": true, "transition_levels": [{"charges": "+1/0", "above_valence_band_eV": 3.39, "below_conduction_band_eV": 0.0, "kind": "shallow donor"}]}, "structure": {"cell": {"a": 5.518, "c": 7.827}, "sites": [["Sr", "4b", 0, 0.5, 0.25], ["Ti", "4c", 0, 0, 0], ["O", "4a", 0, 0, 0.25], ["O", "8h", 0.2333, 0.7333, 0]], "relaxed_in": "r²SCAN", "starting_structure": "a calculated one from the Materials Project"}, "ground_state": {"method": "r²SCAN", "program": "our DFT code", "energy_above_hull_meV_per_atom": 0, "magnetic_order": "none"}, "notes_on_the_results": {"notes": ["By its imaginary polar vibration the perfect crystal would distort at 0 K, and these numbers are for the undistorted form.", "VASP then ran HSE06 on two of the defect's structures and on the perfect cell, with the atoms held. Those are the states that were stable in r²SCAN or might become so, and the hybrid hasn't tested any other charge. The valence-band top is the perfect cell's highest level, moved by r²SCAN's step from its k-point to the true top, and the gap of 3.4 eV is HSE06's by our DFT code.", "As the Fermi level rises through the gap, the defect's charge goes from +1 to 0. (+1/0) is shallow: no deeper state of its electron was found, and a hydrogen-like model with a calculated band mass of 0.84 free-electron masses binds it by under 0.01 eV. No negative state was found to be stable in the gap.", "Counting from the valence-band top, the study from r²SCAN's energies, in the same gap, has (+1/0) shallow, under 0.01 eV from the conduction-band bottom by a hydrogen-like model.", "At a charge of +1, it has 12 O at 2.59 to 2.86 Å, where Sr had 12 O at 2.67 to 2.86 Å.", "In HSE06 some of the charge is in a band at a charge of 0, so that state is left out.", "Where La has a partly filled d or f shell, its levels are less sure, since its structures and spins are r²SCAN's, and a hybrid too can misplace such a shell. At a charge of −1 the extra electrons spread widely from each of the search's usual starting structures that settled in PBEsol, whose conduction band lies too low. So four distorted starting structures were relaxed again at a k-point where that band lies 0.09 eV higher. None gave a settled structure with those electrons localised in the gap. A DX centre isn't ruled out.", "These further numbers aren't settled. A state at a charge of 0 isn't counted, since some of the charge is in a band. If it is counted, then by HSE06's own states, at +1 and 0, (+1/0) lies 0.18 eV inside the conduction band. The energy of so spread an electron depends on the cell. At its one k-point, the perfect crystal's lowest empty level lies 0.37 eV above the conduction-band bottom, and the electron gains up to 0.18 eV by exchange with itself."]}, "run_times": {"this_property": ["Our DFT code, r²SCAN single point, 2 runs (10 atoms): 5 s (75 k-points) and 8 s (7×7×7 k-mesh) on 4 vCPUs (AMD EPYC).", "Our DFT code, HSE06 single point with band energies (10 atoms, 75 k-points, bands at 3 k-points): 20 s on 16 vCPUs (AMD EPYC).", "Our DFT code, r²SCAN single point with band energies (10 atoms, 6×6×6 k-mesh, bands at 4 k-points): 7 s on 4 vCPUs (AMD EPYC).", "Our DFT code, r²SCAN DFPT Γ-point phonons, permittivity and Born charges with their ground state (10 atoms, 5×5×5 k-mesh, further k-points of its own for the field's response): 16 s on 16 vCPUs (AMD EPYC).", "pydefect, finite-size charge corrections, 9 runs: 2 to 3 s each on 4 vCPUs (AMD EPYC), summing to 22 s.", "Its runs, timed or not, include those on the perfect crystal, and the semilocal search for the defect's structures."]}}